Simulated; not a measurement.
{"formula": "RuGe", "space_group": "P2_13", "property": "orbital make-up of the electronic states", "method": {"name": "r²SCAN, with Löwdin's projections of the states", "program": "our DFT code", "known_error": "In our tests on 61 crystals, our DFT code and VASP agreed within 0.05 eV on a centre and 1 point on a share nine times in ten, but another choice of orbitals often changes a share by 10 to 60% of itself, and typically moves a centre by 0.1 eV, or by 0.3 for an early metal's d and 0.7 for a metal's p."}, "notes": ["Our DFT code projects the states on free atoms' orbitals, made orthogonal by Löwdin's method, and our own script averages over energy, so counts and shares are approximate.", "A shell's centre is the mean energy of the middle 80% of its filled states, over all its element's atoms, and its marks are the means around their 10% and 90% points. Its count includes its share of the bonds, so a formally empty shell has one too.", "Energies are from the valence-band top, and states are counted down to −12 eV, or −17 for Ge 4s and Ge 4p. A shell may have gaps between its marks, so its centre is a mean and needn't be a level. Weight in a distant band can pull a mark far out, and the centre too.", "The shares of the highest filled and the lowest empty state are means over any states that are degenerate with them. Those within 0.3 eV can differ, since a flatter band nearby can outweigh that state.", "The rest of the states lies in shells that aren't named, such as most elements' outer s, or in no orbital, as between the atoms. Most metals' empty p shells aren't projected on, so their neighbours' counts and shares take in part of that weight.", "The remaining notes are on the crystal's structure and ground state.", "In an intermetallic compound, boride, carbide or silicide of a transition metal, the gap in r²SCAN can be too wide as well as too narrow."], "caution": "The crystal's structure or ground state is in some doubt; see the notes after the results.", "structure": {"cell": {"a": 4.854}, "sites": [["Ru", "4a", 0.3727, 0.3727, 0.3727], ["Ge", "4a", 0.6639, 0.6639, 0.6639]], "relaxed_in": "r²SCAN", "starting_structure": "a calculated one from the Materials Project"}, "values": {"filled_shells": {"Ru 4d": {"electrons_per_atom": 7.4, "centre_eV": -2.81, "lower_mark_eV": -5.8, "upper_mark_eV": -0.8}, "Ge 4s": {"electrons_per_atom": 1.3, "centre_eV": -9.49, "lower_mark_eV": -11.7, "upper_mark_eV": -4.2}, "Ge 4p": {"electrons_per_atom": 2.6, "centre_eV": -4.41, "lower_mark_eV": -8.4, "upper_mark_eV": -1.7}}, "shares_within_0.3_eV_of_the_valence_band_top_percent": {"Ru 4d": 71, "Ge 4p": 20, "Ge 4s": 5, "the rest": 4}, "shares_within_0.3_eV_of_the_conduction_band_bottom_percent": {"Ru 4d": 89, "Ge 4p": 7, "Ge 4s": 2, "the rest": 1}, "shares_of_the_highest_filled_state_percent": {"Ru 4d": 66, "Ge 4p": 24, "Ge 4s": 5, "the rest": 4}, "shares_of_the_lowest_empty_state_percent": {"Ru 4d": 93, "Ge 4p": 4, "Ge 4s": 2, "the rest": 1}}, "ground_state": {"method": "r²SCAN", "program": "our DFT code", "energy_above_hull_meV_per_atom": 7, "magnetic_order": "none"}, "notes_on_the_results": {"notes": ["The remaining notes are on the crystal's structure and ground state.", "Learned potentials relaxed some other structures of this formula and put them higher, and DFT didn't calculate them, so one may still be lower."]}, "run_times": {"this_property": ["Our DFT code, r²SCAN single point with density of states (8 atoms, 6×6×6 k-mesh, 12×12×12 k-mesh for the density of states): 39 s on 4 vCPUs (AMD EPYC)."]}}